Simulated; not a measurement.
{"title": "F* + H* → HF(g), at an atom of a step's edge and a top atom bonded to it (Si–F and C–H) on otherwise H-covered 4H-SiC(000-1) with bilayer steps", "sort": "recombinative desorption", "process": "epitaxy on 4H-SiC from the vapour, or its doping, pretreatment or contamination", "equation": "F* + H* → HF(g)", "surface": "H-covered 4H-SiC(000-1) with bilayer steps: the face that ends in C, with a strip of the top bilayer, four zigzag chains wide, that runs along ⟨11-20⟩ and repeats every eight. The slab is two atomic layers thinner between the strips. The site is at the edge that ends in atoms with one dangling bond each. At the other edge, a top atom of Si is bonded to the lower terrace, and one of C bears two H. The terraces are far narrower than an off-axis wafer's, and only one of the polytype's two sorts of bilayer is on top. Each dangling bond bears H, except at the reacting site. The site is an atom of a step's edge and a top atom bonded to it (Si and C), of which the first bears F and the second H. In the equation, * marks a group on the surface.", "series": [{"series": "recombinative desorption, as the reaction changes (crystal: 4H-SiC; face: (000-1) with bilayer steps; cover of the other sites: H; site: an atom of a step's edge and a top atom bonded to it)", "what_changes": "the reaction", "here": "F* + H* → HF(g), at an atom of a step's edge and a top atom bonded to it (Si–F and C–H)"}, {"series": "recombinative desorption, as the site changes (reaction: F* + H* → HF(g); crystal: 4H-SiC; face: (000-1) with bilayer steps; cover of the other sites: H)", "what_changes": "the site", "here": "at an atom of a step's edge and a top atom bonded to it (Si–F and C–H)"}, {"series": "recombinative desorption, as the face changes (reaction: F* + H* → HF(g); crystal: 4H-SiC; cover of the other sites: H; site: an atom of a step's edge and a top atom bonded to it)", "what_changes": "the face", "here": "(000-1) with bilayer steps, at an atom of a step's edge and a top atom bonded to it (Si–F and C–H)"}], "method": {"slab": "The slab has 6 atomic layers, and was built at the bulk's r²SCAN+rVV10 lattice constants. Its lowest two layers are held, as is the underside's ending of H. The top's reconstruction and cover were chosen, and weren't tested against others. For this record DFT relaxed all but the 96 held atoms of the slab's 232 (Si₈₀C₈₀H₇₁F), in a periodic cell of 12.30 by 21.30 Å at 90° (2.62 nm²) that is 20 Å high.", "dft": "Plane-wave PAW DFT in our DFT code, with a cutoff of 570 eV (around which the plane waves fade out), the single k-point (0.25, 0.25), Gaussian smearing of 0.02 eV and a dipole correction. Each gas is one molecule in a box, at the same cutoff. Structures were converged on r²SCAN+rVV10's own forces, to 0.03 eV/Å unless a doubt says otherwise, by our optimiser, in which a learned potential only chooses the next point. Each energy is then a single point with a search for lower electronic states, magnetic ones included. The values in HSE06-D3(BJ), rev-vdW-DF2, RPBE and ωB97M-V are such single points on r²SCAN+rVV10's structures, and not those methods' own minima or saddles. RPBE has no dispersion term, so can put a state that dispersion binds, as it does a large adsorbed molecule, far too high.", "search": "Paths were searched with the potential PET-MAD (PET-MAD-S 1.6, learned from r²SCAN without spin), with D3(BJ) added. From 3 choices of reacting atoms it relaxed 95 poses with the bonds half made, tried to climb from 3 of them to saddles, and drove the bonds from 10 other starts, and found 10 paths, repeats included. 2 of the lowest paths were then tried in DFT. The record gives one that runs downhill from the gas if there is one, and otherwise the lowest, preferring those without side reactions. Each saddle has a negative curvature in DFT, and was followed down on both sides. A lower path, or another reaction altogether, may exist.", "zero_point_terms": "They are harmonic, from the vibrations of 10 atoms at and around the reacting bonds, with all the others held. Each is for r²SCAN+rVV10's own states, and needn't suit a method whose value is between others."}, "known_errors": ["This sort of step missed our check against measurements. Against 6 measured barriers to the desorption of H₂ from Si, Ge and diamond, and of HCl and HBr from Ge, with zero-point terms added and the lowest of our mechanisms for each, r²SCAN+rVV10 was off by 0.33 eV on average (15% of their mean size), and too high in 4. On the same structures the error was 0.34 eV (15%) in HSE06-D3(BJ), 0.43 eV (19%) in rev-vdW-DF2, 0.49 eV (21%) in RPBE. Of 8 differences over 0.3 eV between those cases, r²SCAN+rVV10 had the right sign in 8, and was off by 0.63 eV (39%) on average. Most of the references rest on desorption peaks with an assumed prefactor, and are uncertain by about 15%. The largest misses, on diamond, are each for one mechanism. ", "In 94 random steps of this kind, a second search with two to four times the tries found a path more than 0.1 eV lower, or one with no barrier, in 6, where barriers averaged 1.0 eV. Six slower ones hadn't ended, and neither search can find a mechanism that wasn't among its routes.", "On our structures, mostly of non-metals, VASP's single points repeated 133 of r²SCAN+rVV10's barriers to 0.008 eV on average (1% of their mean size), and 159 reaction energies to 0.012 eV (1%). A finer k-mesh moved such values by under 0.01 eV on average (under 1%), and by 0.17 eV at most.", "Energies are electronic ones, extrapolated to no smearing, with no zero-point, thermal or entropy terms and no spin–orbit coupling. They hold for this slab and coverage, and the slab's size wasn't varied for this case."], "doubts": ["Some of these results are doubtful; see the notes after them."], "reacting_bonds": {"site_and_mechanism": "the two groups join and leave", "bonds_to_form": ["F231–H232"], "bonds_to_break": ["C2–H232"], "pairs_that_the_search_drew_together": ["C2–F231"], "bonds_free_to_break_or_stay": ["Si19–F231"]}, "outcome": "One saddle was found on the path. The path's largest rise is from the surface before the step to the products apart.", "values": [{"quantity": "barrier", "definition": "The energy of the saddle less that of the surface before the step.", "eV": {"r²SCAN+rVV10": 4.13, "HSE06-D3(BJ)": 4.02, "rev-vdW-DF2": 3.85, "RPBE": 3.59, "ωB97M-V": 4.21}, "agreement": "The slab's 4 methods with dispersion span 0.36 eV, or 9% of r²SCAN+rVV10's value.", "zero_point_term_to_add_eV": {"r²SCAN+rVV10": -0.08}}, {"quantity": "reverse barrier", "definition": "The energy of the saddle less that of the path's end.", "eV": {"r²SCAN+rVV10": 0.01, "HSE06-D3(BJ)": 0.0, "rev-vdW-DF2": 0.0, "RPBE": -0.01, "ωB97M-V": 0.01}, "agreement": "The slab's 4 methods with dispersion span 0.01 eV.", "zero_point_term_to_add_eV": {"r²SCAN+rVV10": 0.0}}, {"quantity": "largest rise", "definition": "Each method's own largest rise from one state to a later one, between the reactants and the products, among the states that it calculated. In r²SCAN+rVV10 it's from the surface before the step to the products apart.", "eV": {"r²SCAN+rVV10": 4.45, "HSE06-D3(BJ)": 4.34, "rev-vdW-DF2": 4.16, "RPBE": 3.74, "ωB97M-V": 4.49}, "agreement": "The slab's 4 methods with dispersion span 0.33 eV, or 7% of r²SCAN+rVV10's value.", "zero_point_term_to_add_eV": {"r²SCAN+rVV10": -0.12}}, {"quantity": "reaction energy", "definition": "The energy of the products apart less that of the surface before the step. It's negative where the step releases energy. The surface after is the lowest of 2 relaxed forms.", "eV": {"r²SCAN+rVV10": 4.45, "HSE06-D3(BJ)": 4.34, "rev-vdW-DF2": 4.16, "RPBE": 3.74, "ωB97M-V": 4.49}, "agreement": "The slab's 4 methods with dispersion agree on the sign, and span 0.33 eV, or 7% of r²SCAN+rVV10's value. RPBE, without dispersion, has the same sign as r²SCAN+rVV10.", "zero_point_term_to_add_eV": {"r²SCAN+rVV10": -0.12}}, {"quantity": "reaction energy before anything leaves", "definition": "The energy of the path's end less that of the surface before the step.", "eV": {"r²SCAN+rVV10": 4.12, "HSE06-D3(BJ)": 4.02, "rev-vdW-DF2": 3.85, "RPBE": 3.61, "ωB97M-V": 4.2}, "agreement": "The slab's 4 methods with dispersion agree on the sign, and span 0.35 eV, or 8% of r²SCAN+rVV10's value. RPBE, without dispersion, has the same sign as r²SCAN+rVV10.", "zero_point_term_to_add_eV": {"r²SCAN+rVV10": -0.08}}, {"quantity": "desorption energy of what leaves", "definition": "The energy of the products apart less that of the path's end. It includes the surface's relaxation afterwards, and no barrier to it was searched for.", "eV": {"r²SCAN+rVV10": 0.34, "HSE06-D3(BJ)": 0.32, "rev-vdW-DF2": 0.31, "RPBE": 0.14, "ωB97M-V": 0.29}, "agreement": "The slab's 4 methods with dispersion agree on the sign, and span 0.05 eV, or 15% of r²SCAN+rVV10's value. RPBE, without dispersion, has the same sign as r²SCAN+rVV10.", "zero_point_term_to_add_eV": {"r²SCAN+rVV10": -0.04}}], "rate_constants": {"about": "log₁₀ of rates in s⁻¹ over one saddle at one site, by harmonic transition-state theory. Each takes its method's energies, and r²SCAN+rVV10's quantum vibrations of the atoms that the zero-point terms cover, with those under 50 cm⁻¹ raised to that. The spread is that of the methods with dispersion. It isn't the whole error, since tunnelling, other paths, anharmonic motion and the other atoms' entropy are left out. None is given where a barrier is too low for the theory, or from a molecule that the method binds by under 3kT. They haven't been checked against measurements, and aren't rates of growth or etching.", "tables": [{"of": "From the surface before the step over the saddle. The products lie above this saddle, so the whole step can be far slower.", "rates": [{"celsius": 1100, "log10_per_second": {"r²SCAN+rVV10": -0.7, "HSE06-D3(BJ)": -0.3, "rev-vdW-DF2": 0.4, "RPBE": 1.3, "ωB97M-V": -1.0}, "spread_in_decades": 1.4}, {"celsius": 1350, "log10_per_second": {"r²SCAN+rVV10": 1.7, "HSE06-D3(BJ)": 2.0, "rev-vdW-DF2": 2.5, "RPBE": 3.3, "ωB97M-V": 1.4}, "spread_in_decades": 1.1}, {"celsius": 1600, "log10_per_second": {"r²SCAN+rVV10": 3.4, "HSE06-D3(BJ)": 3.7, "rev-vdW-DF2": 4.1, "RPBE": 4.8, "ωB97M-V": 3.2}, "spread_in_decades": 0.9}]}]}, "states": {"about": "All of these are r²SCAN+rVV10's, unless a key names another method. An atom's number is its place in the cell, and a bonded neighbour is any atom within about 1.3 times the sum of the covalent radii, which at a saddle can be a mere contact. Energies count from the surface before the step, with any arriving gas far away. An imaginary wavenumber is from DFT's curvature along a direction that the optimiser's model gave, so its size is a lower limit. Stiff vibrations are the harmonic ones above 1300 cm⁻¹, of the atoms around the reacting bonds alone. A slab's gap and edges are those of the whole thin slab at its k-points, surface states and underside included, so they aren't the material's own. Those points omit Γ, so they can overstate even the slab's gap, and serve only to compare states. Where a molecule has no bound empty level, its LUMO is a state of its box. The dipole is the whole cell's, and is positive where its positive end is on top.", "in_order": [{"state": "the surface before the step", "is": "a minimum", "energy_eV": 0.0, "lengths_Å": {"F231–H232": 3.0, "C2–H232": 1.1, "C2–F231": 2.79, "Si19–F231": 1.62}, "stiff_vibrations_per_cm": [2147, 3009, 3009], "bonded_neighbours_Å": {"C2": "H232 1.10, Si19 1.85, Si18 1.87, Si22 1.88", "Si19": "F231 1.62, C3 1.85, C2 1.85, C47 1.86", "F231": "Si19 1.62", "H232": "C2 1.10"}, "bader_charges_e": {"C2": -2.2, "Si19": 3.04, "F231": -0.89, "H232": 0.01}, "gap_eV": {"r²SCAN+rVV10": 3.29, "HSE06-D3(BJ)": 3.9}, "band_edges_from_the_vacuum_eV": {"r²SCAN+rVV10": {"highest_filled": -4.58, "lowest_empty": -1.29}, "HSE06-D3(BJ)": {"highest_filled": -4.98, "lowest_empty": -1.09}}, "dipole_e_Å": 2.44}, {"state": "the path's start", "is": "a minimum", "energy_eV": 0.0, "lengths_Å": {"F231–H232": 3.0, "C2–H232": 1.1, "C2–F231": 2.79, "Si19–F231": 1.62}}, {"state": "the saddle", "is": "a saddle", "energy_eV": 4.13, "lengths_Å": {"F231–H232": 0.94, "C2–H232": 3.59, "C2–F231": 4.35, "Si19–F231": 4.5}, "angles_deg": {"C2–H232–F231": 139, "Si19–F231–H232": 52}, "imaginary_wavenumber_per_cm": 28, "stiff_vibrations_per_cm": [2061, 3048, 3607], "bonded_neighbours_Å": {"C2": "Si19 1.74, Si18 1.81, Si22 1.86", "Si19": "C2 1.74, C3 1.82, C47 1.83", "F231": "H232 0.94", "H232": "F231 0.94"}, "bader_charges_e": {"C2": -2.78, "Si19": 2.73, "F231": -0.75, "H232": 0.7}, "gap_eV": {"r²SCAN+rVV10": 2.16, "HSE06-D3(BJ)": 2.84}, "dipole_e_Å": 2.12}, {"state": "the path's end", "is": "a minimum", "energy_eV": 4.12, "lengths_Å": {"F231–H232": 0.94, "C2–H232": 3.95, "C2–F231": 4.8, "Si19–F231": 5.1}, "stiff_vibrations_per_cm": [2065, 3048, 3626], "bonded_neighbours_Å": {"C2": "Si19 1.74, Si18 1.81, Si22 1.85", "Si19": "C2 1.74, C3 1.82, C47 1.83", "F231": "H232 0.94", "H232": "F231 0.94"}, "bader_charges_e": {"C2": -2.78, "Si19": 2.72, "F231": -0.75, "H232": 0.7}, "gap_eV": {"r²SCAN+rVV10": 2.16, "HSE06-D3(BJ)": 2.83}, "dipole_e_Å": 2.14}, {"state": "the surface after the step", "is": "a minimum", "stiff_vibrations_per_cm": [2123, 3048], "bonded_neighbours_Å": {"C2": "Si19 1.74, Si18 1.82, Si22 1.85", "Si19": "C2 1.74, C3 1.83, C47 1.83"}, "bader_charges_e": {"C2": -2.78, "Si19": 2.72}, "gap_eV": {"r²SCAN+rVV10": 2.13, "HSE06-D3(BJ)": 2.8}, "band_edges_from_the_vacuum_eV": {"r²SCAN+rVV10": {"highest_filled": -4.41, "lowest_empty": -2.27}, "HSE06-D3(BJ)": {"highest_filled": -4.8, "lowest_empty": -2.0}}, "dipole_e_Å": 2.28}, {"state": "the leaving gas", "is": "a molecule of HF", "lengths_Å": {"F231–H232": 0.92}, "stiff_vibrations_per_cm": [4095], "bonded_neighbours_Å": {"F231": "H232 0.92", "H232": "F231 0.92"}, "bader_charges_e": {"F231": -0.72, "H232": 0.72}, "homo_lumo_gap_eV": {"r²SCAN+rVV10": 9.74, "HSE06-D3(BJ)": 10.74}}]}, "structures": {"about": "Positions in Å of the reacting groups and the atoms that hold them, with the vacuum along +z. The slab is periodic in its plane, so two bonded atoms may be printed a cell apart. The minima and saddles are r²SCAN+rVV10's.", "the path's start": "C2 4.62 9.73 13.12; C3 7.68 9.73 13.12; Si18 3.07 8.87 12.51; Si19 6.15 8.90 12.51; Si22 4.61 11.52 12.52; C47 6.15 8.87 10.64; F231 6.15 7.40 13.12; H232 4.62 9.74 14.22", "the saddle": "C2 4.60 9.72 13.15; C3 7.69 9.72 13.12; Si18 3.10 8.92 12.51; Si19 6.09 9.18 12.42; Si22 4.61 11.48 12.57; C47 6.16 8.87 10.62; F231 4.01 5.47 13.88; H232 3.62 6.29 13.64", "the path's end": "C2 4.60 9.72 13.15; C3 7.69 9.72 13.12; Si18 3.11 8.91 12.52; Si19 6.09 9.19 12.42; Si22 4.61 11.48 12.57; C47 6.16 8.87 10.62; F231 3.24 5.15 13.70; H232 3.15 6.07 13.49"}, "notes_on_the_results": {"doubts": ["At the saddle none of the step's own bonds is clearly forming or breaking: each is either well beyond a bond's length or little changed by the unstable mode, in which F231 moves most. So it's either a very loose saddle or that of another motion on the way, such as a group's turning. Values that rest on it are this path's, and a better path may lie lower."]}, "run_times": ["relaxations with the learned potential PET-MAD and D3(BJ) (232 atoms): 52 s on 8 vCPUs (Intel Xeon).", "search for the step's paths with the learned potential PET-MAD and D3(BJ) (232 atoms): 5,472 s on 16 vCPUs (AMD EPYC).", "r²SCAN+rVV10 relaxation in our DFT code, with the learned potential PET-MAD choosing the steps, 3 runs (230 to 232 atoms): 75 to 256 s each on 16 vCPUs (AMD EPYC, Intel Xeon).", "r²SCAN+rVV10 single point in our DFT code, with a search for lower electronic states, 7 runs (230 to 232 atoms): 156 to 1,510 s each on 16 vCPUs (AMD EPYC, Intel Xeon).", "r²SCAN+rVV10 search for saddles and their ends in our DFT code, with the learned potential PET-MAD choosing the steps (232 atoms): 6,513 s on 16 vCPUs (Intel Xeon).", "r²SCAN+rVV10 relaxation of a molecule in our DFT code, with the learned potential PET-MAD choosing the steps (2 atoms): 91 s on 8 vCPUs (Intel Xeon).", "r²SCAN+rVV10 single point of a molecule in our DFT code, with a search for lower electronic states (2 atoms): 111 s on 8 vCPUs (Intel Xeon).", "rev-vdW-DF2 single point of a molecule in our DFT code, with a search for lower electronic states (2 atoms): 25 s on 8 vCPUs (Intel Xeon).", "RPBE single point of a molecule in our DFT code, with a search for lower electronic states (2 atoms): 35 s on 8 vCPUs (Intel Xeon).", "HSE06-D3(BJ) single point of a molecule in our DFT code, with a search for lower electronic states (2 atoms): 24 s on 8 vCPUs (Intel Xeon).", "ωB97M-V single point of a molecule in our DFT code, with a search for lower electronic states (2 atoms): 82 s on 8 vCPUs (Intel Xeon).", "rev-vdW-DF2 single point in our DFT code, with a search for lower electronic states (232 atoms): 147 s on 16 vCPUs (AMD EPYC).", "RPBE single point in our DFT code, with a search for lower electronic states (232 atoms): 162 s on 16 vCPUs (Intel Xeon).", "HSE06-D3(BJ) single point in our DFT code, with a search for lower electronic states (232 atoms): 2,380 s on 16 vCPUs (Intel Xeon).", "a run of our DFT code that needed more memory, 2 runs (230 to 232 atoms): 2,178 to 6,562 s each on 16 vCPUs (AMD EPYC, Intel Xeon).", "ωB97M-V single point in our DFT code, with a search for lower electronic states (232 atoms): 4,489 s on 32 vCPUs (Intel Xeon).", "rev-vdW-DF2 single points on 3 structures in our DFT code, with a search for lower electronic states (232 atoms): 939 s on 16 vCPUs (Intel Xeon).", "RPBE single points on 3 structures in our DFT code, with a search for lower electronic states (232 atoms): 251 s on 16 vCPUs (AMD EPYC).", "HSE06-D3(BJ) single points on 3 structures in our DFT code, with a search for lower electronic states (232 atoms): 5,356 s on 16 vCPUs (Intel Xeon).", "ωB97M-V single points on 3 structures in our DFT code, with a search for lower electronic states (232 atoms): 17,126 s on 32 vCPUs (Intel Xeon).", "r²SCAN+rVV10 force constants by finite differences in our DFT code, 4 runs (230 to 232 atoms): 790 to 2,233 s each on 16 vCPUs (AMD EPYC, Intel Xeon).", "r²SCAN+rVV10 force constants by finite differences in our DFT code (2 atoms): 65 s on 8 vCPUs (Intel Xeon)."]}